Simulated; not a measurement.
{"formula": "Ti2Ir2Cu2GaAl", "space_group": "P-4m2", "property": "plasma frequency and Fermi velocity", "method": {"name": "r²SCAN", "program": "The DFT code and BoltzTraP2 26.3.1", "known_error": "In our tests on 28 metals, its plasma frequencies missed the measured ones by 13% in the median and were mostly too high, most of all in the magnets Fe and FeSn, at 1.7 and 2.6 times the measured."}, "notes": ["BoltzTraP2 interpolated the bands from 180 irreducible k-points. The sums over the Fermi surface are at 300 K, without spin–orbit coupling. The plasma frequency is Drude's, unscreened. All electrons are taken to have one mean free path λ, which isn't calculated. Correlations that make electrons heavier are left out."], "structure": {"cell": {"a": 4.278, "c": 6.091}, "sites": [["Ti", "1a", 0, 0, 0], ["Ti", "1c", 0.5, 0.5, 0.5], ["Ir", "2g", 0, 0.5, 0.2546], ["Cu", "2g", 0, 0.5, 0.749], ["Ga", "1b", 0.5, 0.5, 0], ["Al", "1d", 0, 0, 0.5]], "relaxed_in": "r²SCAN", "starting_structure": "a calculated one from the Open Quantum Materials Database"}, "values": {"plasma_frequency_eV": 3.82, "rms_fermi_velocity_1e5_m_per_s": 3.07, "resistivity_times_mean_free_path_1e-16_ohm_m2": 10.9, "lowest_plasma_frequency_eV": 3.8, "highest_plasma_frequency_eV": 3.87, "resistivity_times_mean_free_path_along_best_axis_1e-16_ohm_m2": 10.7, "resistivity_times_mean_free_path_along_worst_axis_1e-16_ohm_m2": 11.0}, "ground_state": {"method": "r²SCAN", "program": "dft", "energy_above_hull_meV_per_atom": 47, "magnetic_order": "none"}, "notes_on_the_results": {"notes": ["The plasma frequency is 3.80 eV in the ab plane and 3.87 along c, with a root mean square of 3.82. On their own k-mesh, these sums have 0.82 states per eV and atom at the Fermi level.", "The resistivity times λ is 11.0 × 10⁻¹⁶ Ω m² in the ab plane and 10.7 along c, with a harmonic mean of 10.9."]}, "run_times": {"this_property": ["r²SCAN single point with band energies, 2 runs (8 atoms, 392 k-points): 19 s (bands at 75 k-points) and 29 s (bands at 180 k-points) on 4 vCPUs (AMD EPYC).", "r²SCAN single point with band energies (8 atoms, 392 k-points, bands at 320 k-points): 16 s on 16 vCPUs (AMD EPYC).", "BoltzTraP2, band interpolation and Boltzmann transport, 2 runs (8 atoms, 4 bands): 4 s (75 irreducible k-points) and 4 s (180 irreducible k-points) on 4 vCPUs (AMD EPYC).", "Together these used 8.0 vCPU-minutes."]}}